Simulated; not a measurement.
{"formula": "BaBi4Ti4O15", "space_group": "I4/mmm", "property": "band gap under pressure", "method": {"name": "r²SCAN, from cells of slightly less and more volume with the shape and atoms relaxed, at 0 K", "program": "dft", "known_error": "In our tests of r²SCAN on nine mostly stiff crystals without moments, the gap's dE/d ln V was on average 1.0 eV from the measured one and its dE/dP 7 meV per GPa, though a soft crystal's error per GPa can be many times that."}, "notes": ["The slopes leave out spin–orbit coupling, which can change them.", "The remaining notes are on the crystal's structure and ground state.", "With spin–orbit coupling a gap in r²SCAN is usually too narrow, so it needn't be nearer the real one than the gap without."], "caution": "Some of these results are doubtful; see the notes after them.", "values": {"gap_slope_with_pressure_meV_per_GPa": null, "gap_slope_with_log_volume_eV": null, "least_direct_gap_slope_with_log_volume_eV": null, "hydrostatic_bulk_modulus_GPa": 144}, "structure": {"cell": {"a": 3.866, "c": 40.35}, "sites": [["Ba", "2a", 0, 0, 0], ["Bi", "4e", 0, 0, 0.1038], ["Bi", "4e", 0, 0, 0.2192], ["Ti", "4e", 0, 0, 0.3477], ["Ti", "4e", 0, 0, 0.449], ["O", "2b", 0, 0, 0.5], ["O", "4d", 0, 0.5, 0.25], ["O", "4e", 0, 0, 0.3038], ["O", "4e", 0, 0, 0.4017], ["O", "8g", 0, 0.5, 0.0515], ["O", "8g", 0, 0.5, 0.1429]], "relaxed_in": "r²SCAN", "starting_structure": "a calculated one from the Alexandria database"}, "ground_state": {"method": "r²SCAN", "program": "dft", "energy_above_hull_meV_per_atom": 54, "band_gap_eV": 2.13, "band_gap_with_spin_orbit_eV": 1.76, "magnetic_order": "none"}, "notes_on_the_results": {"notes": ["With 2% less and more volume (steps of 0.02 in ln V), and the shape and atoms relaxed, the pressure changes by +3.02 and −2.75 GPa, which is a bulk modulus of 144 GPa. Each 1% of volume changes a by 0.22% and c by 0.55%.", "The r²SCAN gap changes by +104 meV when squeezed and by −192 meV when stretched. Those make no single slope. The squeezed side alone gives a dE/d ln V of −5.20 eV and the stretched side −9.59, and neither counts as a result.", "The least direct gap changes by +92 meV when squeezed and by −182 meV when stretched. Those make no single slope. The squeezed side alone gives a dE/d ln V of −4.62 eV and the stretched side −9.10, and neither counts as a result.", "A small strain leads to a lower energy, so the structure may be unstable, and these results are for it with its symmetry kept.", "The remaining notes are on the crystal's structure and ground state.", "Without spin–orbit coupling, a wide gap in r²SCAN of an oxide of Bi is typically within about 10% of the measured edge of absorption."]}, "run_times": {"this_property": ["r²SCAN relaxation in a fixed cell, 5 runs (24 atoms, 121 k-points): from 11 s (2 steps) to 31 s (9 steps) on 16 vCPUs (AMD EPYC), summing to 1.9 min.", "r²SCAN single point with band energies, 3 runs (24 atoms, 49 k-points, bands at 30 k-points): 6 to 10 s each on 16 vCPUs (AMD EPYC), summing to 24 s.", "Together these used 37 vCPU-minutes."]}}